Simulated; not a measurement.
{"formula": "V3MoSe8", "space_group": "Pm", "property": "relaxed structure and formation energy", "method": {"name": "r²SCAN+rVV10", "program": "dft", "known_error": "On layered crystals in our tests, it missed measured formation enthalpies by 0.08 eV per atom and volumes by 1.9% on average. Its competing phases and elements may have used any of our builds. Put on one zero, their energies agreed within 0.13 meV per atom in nine of ten, but about one magnetic run in fifty ended in another state."}, "notes": ["A learned potential took the relaxation's first steps, and DFT finished it. No distortion of lower symmetry was looked for, except any that an order of spins or orbitals brings, so the crystal may be unstable against one.", "The hull is built from a list of measured and predicted phases of these elements, in the same method. Most of those were relaxed by a learned potential and then loosely by DFT, which in a few left the potential's cell as it was.", "In our tests the cohesive energies of 22 transition metals missed by 0.4 eV per atom on average, and a compound carries its elements' errors in proportion.", "The states at the Fermi level are averaged over about 0.1 eV.", "A label such as V1 counts that element's sites, in the structure's order.", "The formation energy is relative to bcc V, bcc Mo and trigonal Se.", "Our list of phases has no other structure of this formula, so none was compared.", "Without a U, r²SCAN+rVV10 can turn an insulating sulfide or selenide with moments into a metal, as r²SCAN did GaV₄S₈ in our tests, though most such metals had no gap in HSE06 either.", "r²SCAN+rVV10 can give a metal moments that are too large, or that the real one lacks, and can choose the wrong order."], "caution": "Some of these results are doubtful; see the notes after them.", "values": {"formation_energy_eV_per_atom": -0.807, "energy_above_hull_meV_per_atom": 24, "cohesive_energy_eV_per_atom": 4.34, "band_gap_eV": 0.0, "states_at_fermi_level_per_eV_per_atom": 0.12, "unenhanced_sommerfeld_coefficient_mJ_per_K2_per_mol_of_atoms": 0.28, "density_g_per_cm3": 5.97, "volume_Å3_per_atom": 20.41, "magnetic_order": "ferromagnetic", "kind_of_order_is_decided_in_this_method": false, "net_moment_μB_per_formula_unit": 2.77, "dimensions_of_bonding": 2, "is_polar": true, "nearest_neighbours_Å": {"V–Se": 2.48, "Mo–Se": 2.52}, "neighbours": {"V1 and V3": "6 Se at 2.49 to 2.50 Å and 6 V at 3.32 to 3.33 Å [VSe₆ trigonal prism]", "V2": "6 Se (4 at 2.48 and 2 at 2.52 Å), 4 Mo (2 at 3.29 and 2 at 3.38 Å) and 2 V at 3.32 Å [VSe₆ trigonal prism]", "Mo": "6 Se at 2.52 Å, 4 V (2 at 3.29 and 2 at 3.38 Å) and 2 Mo at 3.32 Å [MoSe₆ trigonal prism]", "Se1, Se2, Se7 and Se8": "3 V at 2.49 to 2.50 Å", "Se3 and Se4": "1 V at 2.52 Å and 2 Mo at 2.52 Å", "Se5 and Se6": "2 V at 2.48 Å and 1 Mo at 2.52 Å"}, "lowest_mixture_of_other_formulas": [{"formula": "V5Se8", "space_group": "C2/m", "share_of_atoms": 0.56, "formation_energy_eV_per_atom": -0.987, "structure_is_from": "the Materials Project"}, {"formula": "MoSe2", "space_group": "R3m", "share_of_atoms": 0.25, "formation_energy_eV_per_atom": -0.754, "structure_is_from": "the Materials Project"}, {"formula": "V2Se9", "space_group": "C2/c", "share_of_atoms": 0.19, "formation_energy_eV_per_atom": -0.471, "structure_is_from": "the Materials Project"}], "energy_above_that_mixture_meV_per_atom": 24}, "structure": {"cell": {"a": 5.782, "b": 3.322, "c": 12.896, "beta": 98.65}, "sites": [["V", "1a", 0, 0, 0], ["V", "1a", 0.4941, 0, 0.499], ["V", "1b", 0.4999, 0.5, 0.9998], ["Mo", "1b", 0.0028, 0.5, 0.4991], ["Se", "1a", 0.2912, 0, 0.8755], ["Se", "1a", 0.3744, 0, 0.1236], ["Se", "1a", 0.7869, 0, 0.3726], ["Se", "1a", 0.8717, 0, 0.6255], ["Se", "1b", 0.2966, 0.5, 0.3727], ["Se", "1b", 0.3813, 0.5, 0.6251], ["Se", "1b", 0.7915, 0.5, 0.8758], ["Se", "1b", 0.8746, 0.5, 0.1239]], "relaxed_in": "r²SCAN+rVV10", "before_relaxation": {"source": "a guess, made by putting other elements into another crystal's structure, and relaxing or resizing it with learned potentials", "space_group": "Pm", "cell": {"a": 5.804, "b": 3.325, "c": 14.822, "beta": 97.55}, "sites": [["V", "1a", 0, 0, 0], ["V", "1a", 0.499, 0, 0.5002], ["V", "1b", 0.4995, 0.5, 0.9999], ["Mo", "1b", 0.0009, 0.5, 0.5001], ["Se", "1a", 0.2966, 0, 0.8918], ["Se", "1a", 0.3686, 0, 0.108], ["Se", "1a", 0.791, 0, 0.3898], ["Se", "1a", 0.8648, 0, 0.6104], ["Se", "1b", 0.302, 0.5, 0.391], ["Se", "1b", 0.3747, 0.5, 0.6095], ["Se", "1b", 0.7968, 0.5, 0.892], ["Se", "1b", 0.8684, 0.5, 0.1079]]}}, "notes_on_the_results": {"notes": ["Through their 6 Se, V1 and V3 each share edges with 6 V. Through its 6 Se, V2 shares edges with 2 V and 4 Mo. Through its 6 Se, Mo shares edges with 4 V and 2 Mo.", "The strongest bonds, judged by their lengths, form layers, and the shortest contact between those is Se–Se at 3.70 Å.", "The magnetic order is undecided, since the lowest states are too close to rank with confidence."]}, "run_times": {"relaxation_and_ground_state": ["The learned potential PET-OMat, first guess at the structure, which DFT may not use (12 atoms): 13 s on 4 vCPUs (Intel Xeon).", "r²SCAN+rVV10 single point (12 atoms, 32 k-points, spin-polarised): 36 s on 4 vCPUs (AMD EPYC).", "r²SCAN+rVV10 single point, 33 runs (light settings): from 12 s (12 atoms, 192 k-points) to 1.9 min (24 atoms, 84 k-points, spin-polarised) on 16 vCPUs (AMD EPYC), summing to 25 min.", "r²SCAN+rVV10 relaxation, 6 runs (spin-polarised): from 42 s (12 atoms, 384 k-points, 2 steps) to 2.6 min (24 atoms, 192 k-points, 4 steps) on 16 vCPUs (AMD EPYC), summing to 7.8 min.", "r²SCAN+rVV10 single point, 4 runs (24 atoms, spin-polarised, light settings): from 2.9 min (96 k-points) to 3.4 min (112 k-points) on 16 vCPUs (AMD EPYC), summing to 12 min.", "r²SCAN+rVV10 single point with band energies (12 atoms, 384 k-points, bands at 257 k-points, spin-polarised): 80 s on 16 vCPUs (AMD EPYC).", "Together these used 12 vCPU-hours."]}}